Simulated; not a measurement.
{"formula": "Cr3Ir", "space_group": "Pm-3n", "property": "electric field gradients and quadrupole couplings", "method": {"name": "r²SCAN", "program": "dft", "known_error": "In our tests on 74 crystals, none a known magnet or with a U, 83 quadrupole couplings lay typically 10% from the measured ones, but small ones can be far off, and in four salts with nearly degenerate d orbitals Fe's Mössbauer splittings were mostly 1.6 to 3 times too large."}, "notes": ["The gradients are for atoms at rest. Vzz is the tensor's principal value of largest size. A coupling is the size of eQVzz/h, for the isotope's tabulated quadrupole moment Q (Stone, IAEA, INDC(NDS)-0833, 2021).", "Spin–orbit coupling is left out, which can move the gradients at and beside Ir. In our tests it moved some heavy elements' by next to nothing, and Bi's in Bi₂Se₃ by over half.", "The gradients are those of the magnetic state, whose order, uneven filling of the orbitals or slight distortion can give a site a gradient or an asymmetry that the structure's symmetry forbids. Where it makes a site's atoms differ, the largest is given. An NQR line leaves out the hyperfine field of that order, which would split it.", "The remaining notes are on the crystal's structure and ground state.", "A real form can lie above another if it is made at high pressure or temperature. DFT can also misrank two forms, as r²SCAN puts rutile above anatase, and hcp Co above bcc.", "r²SCAN puts the magnetic metals Cr, Fe and Co too low in energy beside many of their compounds, so one that has been made can seem unstable, most of all where that element is among its competing phases.", "r²SCAN can give a metal moments that are too large, or that the real one lacks, and can choose the wrong order."], "caution": "The crystal's structure or ground state is in some doubt; see the notes after the results.", "structure": {"cell": {"a": 4.716}, "sites": [["Cr", "6c", 0.25, 0, 0.5], ["Ir", "2a", 0, 0, 0]], "relaxed_in": "r²SCAN", "starting_structure": "a measured one from the Crystallography Open Database"}, "values": {"sites": {"Cr": {"Vzz_1e21_V_per_m2": 3.11, "asymmetry": 0.0, "Vzz_axis": "towards a neighbouring Cr", "isotope": "53Cr", "quadrupole_coupling_size_MHz": 11.3, "highest_NQR_line_MHz": 5.63}, "Ir": {"Vzz_1e21_V_per_m2": null}}}, "ground_state": {"method": "r²SCAN", "program": "dft", "energy_above_hull_meV_per_atom": 89, "magnetic_order": "antiferromagnetic"}, "notes_on_the_results": {"notes": ["In 10²¹ V/m², Vzz comes out as +5.29 (asymmetry 0.00) at Ir. That isn't given as a value, since this run lacks the harder PAW data that we use for that element.", "By Löwdin's projections, Cr's d orbitals hold 5.10 electrons, and dxy + dx²−y² − (dxz + dyz)/2 − dz² is −0.10, with z along the axis of Vzz. These counts move charge from anions to cations, so they compare only between sites with like neighbours, and to about 0.03 electron. A positive imbalance makes Vzz more positive, but uneven p orbitals, which aren't counted, often outweigh it.", "The remaining notes are on the crystal's structure and ground state.", "Another structure of this formula, one built by analogy with a form of Mn₃Ir, in space group Cmcm, lies 7 meV per atom below the crystal.", "In its magnetic order, a distortion strains the crystal by up to 1.2%, which is averaged out in the structure that is given."]}, "run_times": {"this_property": ["r²SCAN single point with electric field gradients, 2 runs (8 atoms, spin-polarised): 37 s (2,048 k-points) and 2.5 min (4,000 k-points) on 16 vCPUs (AMD EPYC).", "r²SCAN single point (8 atoms, 864 k-points, spin-polarised): 1.8 min on 4 vCPUs (AMD EPYC).", "Together these used 58 vCPU-minutes."]}}